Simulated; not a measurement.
{"material": "amorphous Al₀.₉Ti₀.₁O₁.₅₅ on GaN", "family": "amorphous insulators on GaN and silicon carbide", "design": {"channel": "GaN", "host": "Al", "guest": "Ti", "share": 0.1, "nitrogen": 0}, "what": "one cell of amorphous Al₀.₉Ti₀.₁O₁.₅₅", "formula": "Al44Ti5O76", "method": "Quenched from the melt with the learned potential PET-MAD, which also gave the vibrations, and relaxed with its cell in r²SCAN (our DFT code). The gap with vibrations is from one snapshot, so its difference from the gap at rest is noisy. A gap is at Γ. It passes over one filled level for every 20 anions, and up to as many empty ones that are spread over fewer than ten atoms. The number of empty levels that are passed over is 4 in r²SCAN, 4 in HSE06, and in dielectric-dependent PBE0 4 at rest and 2 in the snapshot. So those four gaps may not all end on the same level. With 2 empty levels passed over in each, and the same filled ones, the gaps would be 3.82, 5.16, 7.15 and 7.20 eV. Our DFT code is version 0.2.0, and VASP is version 6.6.1, in our patched build r10. PET-MAD gives forces in two ways, as the gradient of its energy and by a quicker direct prediction, which needn't agree with it. This cell was quenched with the gradient, and the glasses in the method's own check against measurements with the direct forces. The optical permittivity is from r²SCAN in VASP.", "check_against_measurements": {"summary": "Barriers for holes were compared with 18 photoemission values from three groups, mostly of simple oxides on GaN. A change of insulator within one group's values was 0.63 eV off, against 1.03 eV for predicting no change, but among the metal oxides alone it was hardly better than predicting no change. Barriers for electrons failed the same check (1.6 eV off, no better than no change), and oxynitrides, the interface's own dipole and the other properties are unchecked.", "properties": {"barrier for holes": {"bar": "missed, with an error in a change of 0.63 eV, where 0.5 was allowed and predicting no change gives 1.03", "least_change_taken_as_resolved": "0.65 eV"}}, "failed": {"barrier for electrons": "an error in a change of 1.63 eV, against a bar of 0.50 and 1.60 for predicting no change"}}, "known_limit": "Against 12 measured cases on GaN and SiC, ten of this method's conduction edges were within about 0.8 eV, as often high as low. MgO's was about 3 eV too low, and that of an oxide of Al and Ti 1.5 eV too high. So a change in the barrier for electrons between insulators was no better than predicting none.", "caveats": ["By our own rule, a cell is partly crystallised if its cations' strongest Bragg peak is over half a perfect crystal's. Glassy ones have 0.15 to 0.4 of it, and some lie between.", "The hybrid's gaps of these glasses can miss those of real films by about 2 eV either way. Silica's is 9.9 eV against a measured 8.9 (Afanas'ev and Stesmans, 2000), and MgO's barriers on GaN are 2.3 eV for holes and 0.1 for electrons, against a measured 1.2 and 2.8 (Supardan and colleagues, 2019)."], "quench_ps": 13.8, "partly_crystallised": false, "density_g_cm3": 2.827, "optical_permittivity_zz": 2.746, "gap_ev": {"r2scan": 4.221, "hse06": 5.47, "dielectric_dependent_pbe0": 7.384, "dielectric_dependent_pbe0_with_vibrations": 7.196}, "cations": {"Al": {"anions_around": 4.295, "median_bond_angstrom": 1.787}, "Ti": {"anions_around": 5.0, "median_bond_angstrom": 1.928}}, "largest_force_left_ev_angstrom": 0.024, "structure_from_learned_potential": {"lattice_angstrom": [[11.621, 0.0, 0.0], [0.0, 11.621, 0.0], [0.0, 0.0, 11.621]], "sites_fractional": [["Al", 0.9604, 0.0645, 0.2251], ["O", 0.435, 0.5829, 0.1965], ["O", 0.7562, 0.868, 0.7257], ["O", 0.6378, 0.9657, 0.2875], ["Al", 0.6923, 0.4436, 0.4047], ["O", 0.1082, 0.1568, 0.5522], ["O", 0.7047, 0.6462, 0.8059], ["Al", 0.5176, 0.6205, 0.3184], ["O", 0.3189, 0.1767, 0.0548], ["Ti", 0.6758, 0.1006, 0.1942], ["Al", 0.8133, 0.9811, 0.0041], ["O", 0.8814, 0.0958, 0.9325], ["O", 0.1119, 0.5718, 0.3702], ["Al", 0.97, 0.5697, 0.8575], ["O", 0.4728, 0.0071, 0.496], ["Al", 0.9568, 0.074, 0.8021], ["O", 0.9429, 0.7136, 0.8141], ["O", 0.522, 0.3629, 0.1741], ["O", 0.5442, 0.8203, 0.8521], ["O", 0.0817, 0.9824, 0.2839], ["O", 0.4924, 0.7899, 0.0854], ["Al", 0.4234, 0.3411, 0.4571], ["O", 0.4718, 0.6465, 0.7002], ["Ti", 0.1616, 0.7025, 0.0788], ["O", 0.8231, 0.0389, 0.1443], ["Al", 0.2054, 0.4787, 0.715], ["O", 0.3237, 0.4795, 0.8163], ["O", 0.7239, 0.1791, 0.3169], ["Al", 0.3831, 0.0439, 0.0648], ["O", 0.1992, 0.7698, 0.2285], ["Al", 0.1803, 0.2524, 0.8], ["Al", 0.8108, 0.7223, 0.7398], ["O", 0.3872, 0.8823, 0.3041], ["Al", 0.579, 0.0627, 0.577], ["Al", 0.0004, 0.8328, 0.886], ["O", 0.7515, 0.3195, 0.7287], ["Al", 0.2327, 0.9181, 0.2753], ["Al", 0.0755, 0.3078, 0.2809], ["O", 0.0014, 0.4343, 0.2349], ["O", 0.5902, 0.4521, 0.7613], ["Al", 0.6355, 0.9278, 0.7986], ["Al", 0.9589, 0.4902, 0.3804], ["Al", 0.2267, 0.4955, 0.9545], ["O", 0.7671, 0.7281, 0.1636], ["O", 0.2373, 0.969, 0.4322], ["Al", 0.3933, 0.4314, 0.1963], ["O", 0.0555, 0.1787, 0.8421], ["Al", 0.9846, 0.2022, 0.9841], ["O", 0.0311, 0.7899, 0.406], ["Al", 0.5211, 0.8729, 0.2295], ["O", 0.0089, 0.6964, 0.1655], ["O", 0.6997, 0.4059, 0.9704], ["O", 0.1193, 0.5418, 0.0553], ["O", 0.0491, 0.1167, 0.0949], ["Ti", 0.2538, 0.1033, 0.5317], ["O", 0.7126, 0.9959, 0.5333], ["Al", 0.8526, 0.5121, 0.617], ["O", 0.6582, 0.5607, 0.3223], ["Al", 0.7345, 0.6946, 0.3032], ["O", 0.4808, 0.3315, 0.9345], ["O", 0.3222, 0.1974, 0.8266], ["O", 0.3501, 0.783, 0.5387], ["Al", 0.9871, 0.4693, 0.0864], ["O", 0.0014, 0.938, 0.7857], ["Al", 0.7457, 0.9471, 0.3904], ["O", 0.4471, 0.3749, 0.6075], ["Al", 0.3946, 0.0667, 0.786], ["Al", 0.8456, 0.2425, 0.3775], ["O", 0.7173, 0.4711, 0.5564], ["O", 0.1423, 0.3415, 0.6793], ["O", 0.8906, 0.8484, 0.9953], ["O", 0.3373, 0.4236, 0.3516], ["O", 0.3219, 0.424, 0.0625], ["O", 0.2643, 0.001, 0.1506], ["O", 0.2485, 0.5306, 0.5742], ["O", 0.5148, 0.9956, 0.1214], ["O", 0.4166, 0.9945, 0.9241], ["O", 0.9099, 0.5789, 0.001], ["O", 0.9624, 0.3418, 0.0164], ["O", 0.891, 0.238, 0.5262], ["O", 0.8842, 0.0053, 0.3571], ["Ti", 0.6002, 0.3664, 0.619], ["Al", 0.7872, 0.2131, 0.635], ["O", 0.3051, 0.0445, 0.667], ["Al", 0.8289, 0.9583, 0.6262], ["Al", 0.2116, 0.4766, 0.4295], ["Al", 0.8838, 0.7131, 0.0799], ["O", 0.8562, 0.6676, 0.6043], ["O", 0.8828, 0.6223, 0.3745], ["O", 0.6737, 0.961, 0.9449], ["Al", 0.4375, 0.65, 0.058], ["Al", 0.7322, 0.4346, 0.8304], ["O", 0.8682, 0.4964, 0.7706], ["O", 0.6412, 0.1893, 0.0775], ["O", 0.3408, 0.2166, 0.475], ["O", 0.5799, 0.7538, 0.3018], ["O", 0.2944, 0.6467, 0.0081], ["O", 0.6401, 0.2027, 0.588], ["O", 0.4575, 0.5918, 0.4511], ["O", 0.8278, 0.3917, 0.3644], ["O", 0.9646, 0.2047, 0.2922], ["Al", 0.4706, 0.46, 0.853], ["Al", 0.0108, 0.9396, 0.417], ["O", 0.1927, 0.3413, 0.9215], ["O", 0.5048, 0.5889, 0.9343], ["Al", 0.5944, 0.3312, 0.0455], ["O", 0.1973, 0.2514, 0.2288], ["Al", 0.8989, 0.7432, 0.4763], ["O", 0.5468, 0.0319, 0.7285], ["Al", 0.5599, 0.6738, 0.8179], ["Al", 0.1946, 0.1383, 0.1385], ["Al", 0.3786, 0.9025, 0.4552], ["Al", 0.3352, 0.2948, 0.9655], ["O", 0.8488, 0.0901, 0.6974], ["O", 0.1152, 0.5405, 0.8234], ["O", 0.1175, 0.7965, 0.9698], ["O", 0.9683, 0.4533, 0.5418], ["O", 0.5727, 0.359, 0.4363], ["Al", 0.5316, 0.9, 0.9871], ["O", 0.7738, 0.8008, 0.4096], ["Ti", 0.385, 0.6405, 0.5752], ["O", 0.1111, 0.3568, 0.4229], ["Al", 0.0784, 0.6998, 0.2994], ["Al", 0.0448, 0.3016, 0.5535], ["O", 0.9351, 0.8945, 0.5481]]}, "structure_after_r2scan": {"lattice_angstrom": [[11.093, -0.031, -0.16], [-0.031, 12.103, 0.094], [-0.16, 0.094, 11.564]], "sites_fractional": [["Al", 0.9652, 0.067, 0.2333], ["O", 0.4382, 0.5823, 0.1944], ["O", 0.7604, 0.8718, 0.7246], ["O", 0.636, 0.9659, 0.2972], ["Al", 0.6868, 0.4472, 0.4038], ["O", 0.1035, 0.178, 0.5726], ["O", 0.701, 0.6616, 0.7927], ["Al", 0.5055, 0.6303, 0.3232], ["O", 0.3335, 0.1836, 0.065], ["Ti", 0.6721, 0.0936, 0.1961], ["Al", 0.8183, 0.9752, 0.0077], ["O", 0.8824, 0.089, 0.933], ["O", 0.1204, 0.5702, 0.3596], ["Al", 0.9666, 0.5741, 0.8557], ["O", 0.4568, 0.0026, 0.5025], ["Al", 0.9657, 0.0713, 0.806], ["O", 0.9462, 0.7143, 0.8112], ["O", 0.5459, 0.3753, 0.1828], ["O", 0.5344, 0.8217, 0.8505], ["O", 0.0899, 0.9715, 0.269], ["O", 0.4788, 0.7917, 0.0861], ["Al", 0.4216, 0.3271, 0.4532], ["O", 0.4597, 0.6503, 0.6971], ["Ti", 0.1597, 0.6878, 0.0728], ["O", 0.8242, 0.0323, 0.1484], ["Al", 0.207, 0.4815, 0.7184], ["O", 0.331, 0.4788, 0.8201], ["O", 0.7219, 0.1738, 0.3154], ["Al", 0.3917, 0.0531, 0.0565], ["O", 0.2003, 0.7586, 0.2148], ["Al", 0.1844, 0.2571, 0.8002], ["Al", 0.8114, 0.7303, 0.7278], ["O", 0.3658, 0.8968, 0.3079], ["Al", 0.5773, 0.0581, 0.5742], ["Al", 0.002, 0.8301, 0.8854], ["O", 0.7576, 0.3042, 0.7323], ["Al", 0.2241, 0.9035, 0.2293], ["Al", 0.0809, 0.3068, 0.2826], ["O", 0.0028, 0.4285, 0.23], ["O", 0.5993, 0.4459, 0.7616], ["Al", 0.6348, 0.9239, 0.7987], ["Al", 0.9642, 0.4909, 0.3744], ["Al", 0.2288, 0.4911, 0.9553], ["O", 0.75, 0.7154, 0.1554], ["O", 0.1964, 0.9777, 0.4673], ["Al", 0.4072, 0.4345, 0.199], ["O", 0.0615, 0.1775, 0.8474], ["Al", 0.9824, 0.2015, 0.9842], ["O", 0.0461, 0.7887, 0.4017], ["Al", 0.5123, 0.8788, 0.2381], ["O", 0.0018, 0.6892, 0.1565], ["O", 0.7184, 0.3951, 0.9753], ["O", 0.1134, 0.5338, 0.0506], ["O", 0.0482, 0.1238, 0.1006], ["Ti", 0.2423, 0.1119, 0.5448], ["O", 0.7171, 0.9931, 0.5333], ["Al", 0.8521, 0.5194, 0.615], ["O", 0.6515, 0.5731, 0.3413], ["Al", 0.7314, 0.698, 0.3013], ["O", 0.4902, 0.3409, 0.9432], ["O", 0.3331, 0.2038, 0.8327], ["O", 0.3223, 0.7916, 0.539], ["Al", 0.9774, 0.4608, 0.0801], ["O", 0.0025, 0.9378, 0.7894], ["Al", 0.758, 0.9456, 0.3943], ["O", 0.4422, 0.3646, 0.6041], ["Al", 0.4011, 0.0765, 0.7893], ["Al", 0.8405, 0.2521, 0.3733], ["O", 0.7147, 0.4682, 0.557], ["O", 0.1406, 0.3512, 0.6851], ["O", 0.8884, 0.8423, 0.9945], ["O", 0.3437, 0.419, 0.3499], ["O", 0.3247, 0.4195, 0.0696], ["O", 0.2621, 0.0018, 0.1237], ["O", 0.2407, 0.5348, 0.5771], ["O", 0.5167, 0.9887, 0.1233], ["O", 0.4198, 0.9994, 0.9214], ["O", 0.8978, 0.5749, 0.995], ["O", 0.959, 0.3364, 0.0115], ["O", 0.8863, 0.2517, 0.5234], ["O", 0.9029, 0.0042, 0.3671], ["Ti", 0.601, 0.359, 0.6204], ["Al", 0.7902, 0.2064, 0.6329], ["O", 0.2962, 0.0541, 0.68], ["Al", 0.8439, 0.9574, 0.6287], ["Al", 0.2222, 0.4822, 0.4284], ["Al", 0.87, 0.7045, 0.0705], ["O", 0.8584, 0.6682, 0.5978], ["O", 0.8966, 0.6281, 0.365], ["O", 0.6728, 0.9542, 0.9468], ["Al", 0.4435, 0.6509, 0.0568], ["Al", 0.7446, 0.4122, 0.8316], ["O", 0.8657, 0.4953, 0.768], ["O", 0.6282, 0.1853, 0.0822], ["O", 0.3401, 0.2071, 0.4713], ["O", 0.5688, 0.7588, 0.305], ["O", 0.2958, 0.6334, 0.0021], ["O", 0.6355, 0.1959, 0.5866], ["O", 0.4215, 0.6048, 0.4428], ["O", 0.8238, 0.3971, 0.3565], ["O", 0.9647, 0.2061, 0.2958], ["Al", 0.484, 0.4641, 0.8601], ["Al", 0.0417, 0.9341, 0.4227], ["O", 0.1952, 0.3424, 0.9211], ["O", 0.5157, 0.593, 0.9348], ["Al", 0.6077, 0.3298, 0.0547], ["O", 0.2046, 0.2397, 0.2419], ["Al", 0.9101, 0.7462, 0.4742], ["O", 0.5508, 0.0315, 0.7285], ["Al", 0.5533, 0.682, 0.8151], ["Al", 0.2018, 0.1399, 0.1421], ["Al", 0.3456, 0.9127, 0.461], ["Al", 0.3417, 0.2985, 0.9723], ["O", 0.8624, 0.0887, 0.69], ["O", 0.1159, 0.542, 0.8236], ["O", 0.1256, 0.7904, 0.9685], ["O", 0.9689, 0.4617, 0.5384], ["O", 0.5752, 0.3529, 0.4366], ["Al", 0.5257, 0.8952, 0.9873], ["O", 0.7815, 0.8021, 0.3997], ["Ti", 0.3631, 0.6549, 0.5734], ["O", 0.1136, 0.3648, 0.4235], ["Al", 0.0667, 0.6927, 0.2958], ["Al", 0.0424, 0.3171, 0.5566], ["O", 0.9446, 0.8842, 0.5498]]}, "run_times": ["r²SCAN and HSE06 on the channel's crystal in our DFT code (4 atoms): 11 s on 16 vCPUs (Intel Xeon).", "melt and quench of the insulator on the channel with PET-MAD, 10 runs (302 atoms): 1,320 to 2,757 s each on 16 vCPUs (AMD EPYC).", "r²SCAN relaxation of the stack in our DFT code, 10 runs (392 atoms): 227 to 658 s each on 16 vCPUs (AMD EPYC, Intel Xeon).", "melt, quench and vibrations of the glass with PET-MAD, on its energy's gradient, 6 runs (125 atoms): 5,654 to 5,824 s each on 4 vCPUs (AMD EPYC).", "r²SCAN relaxation of the glass in our DFT code, 6 runs (125 atoms): 121 to 263 s each on 16 vCPUs (AMD EPYC, Intel Xeon).", "levels of the glass in our DFT code, once with HSE06 and twice with dielectric-dependent PBE0, 6 runs (125 atoms): 168 to 220 s each on 16 vCPUs (AMD EPYC)."]}